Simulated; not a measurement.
{"series": "Films of NiAl (CsCl type) with diffuse faces", "what_changes": "the face and the current's direction", "about": "These values are gathered from the members' own records, and the series may have further members that aren't given here. A pair of members is compared in the methods that have both. The methods disagree on it if two put it in opposite orders, each by more than any stated margin, and it's otherwise too close to tell if one is within that margin. Signs are counted likewise. A percentage is null where the mean size is within the margin. Agreement between methods doesn't show that they're right.", "quantities": [{"quantity": "the resistivity at 10 nm and 295 K, in µΩ cm", "methods_and_checks": ["Plane-wave PAW DFT, on perfect crystals, each at its functional's own 0 K lattice. Each film or square line is a flawless single crystal at 295 K, with the bulk's bands, and with walls that are assumed to scatter every electron diffusely. Grain boundaries, liners, surface states and confinement are left out, so the narrowest widths only show that model's limit. It's solved in the relaxation-time approximation, in which each state takes the transport time of the nearest patch of the Fermi surface in the bulk's full Boltzmann solution for scattering by phonons. A mean is over 192 evenly spread orientations, as for long grains in series. This model passed its lab check on elemental metals' films. With diffuse faces the main method differed from 16 measured rises in resistivity of thin single-crystal films, of 6 elemental metals and nearly all from one laboratory, by 39% on average (12 too low), where our limit for passing is 50%, and gave about half of the one magnet's. It differed from 12 less certain values by a factor of 1.5 on average. An earlier study of this model missed a stricter limit on more films. Lines are unchecked. No compound has a firm check. The indices count a conventional cell whose a, b and c are 2.86, 2.86 and 2.86 Å."], "members": [{"member": "(001), with the current along [100]", "r²SCAN": 10.0, "PBEsol": 10.0, "RPBE": 10.9}, {"member": "(001), with the current at right angles to [100]", "r²SCAN": 10.0, "PBEsol": 10.0, "RPBE": 10.9}, {"member": "(110), with the current along [001]", "r²SCAN": 9.08, "PBEsol": 9.07, "RPBE": 9.88}, {"member": "(110), with the current at right angles to [001]", "r²SCAN": 9.04, "PBEsol": 9.03, "RPBE": 9.72}, {"member": "(111), with the current along [10-1]", "r²SCAN": 9.67, "PBEsol": 9.68, "RPBE": 10.4}, {"member": "(111), with the current at right angles to [10-1]", "r²SCAN": 9.67, "PBEsol": 9.68, "RPBE": 10.4}], "agreement": {"margin": 0.09, "all methods": {"on_each_member's_sign": {"agree": 6, "disagree": 0}, "on_each_pair's_order": {"agree": 12, "disagree": 0, "too_close_to_tell": 3}}, "PBEsol against r²SCAN": {"on_each_member's_sign": {"agree": 6, "disagree": 0}, "on_each_pair's_order": {"agree": 12, "disagree": 0, "too_close_to_tell": 3}, "mean_difference": 0.0, "mean_absolute_difference_as_percent_of_the_mean_size": 0.1, "mean_absolute_difference_in_changes_between_members_as_percent_of_their_mean_size": 2.1}, "RPBE against r²SCAN": {"on_each_member's_sign": {"agree": 6, "disagree": 0}, "on_each_pair's_order": {"agree": 12, "disagree": 0, "too_close_to_tell": 3}, "mean_difference": 0.79, "mean_absolute_difference_as_percent_of_the_mean_size": 8.2, "mean_absolute_difference_in_changes_between_members_as_percent_of_their_mean_size": 22.2}}}]}